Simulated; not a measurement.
{"formula": "C15H10CdO6", "space_group": "P2/c", "property": "self-trapping of a carrier as a small polaron", "of": {"carrier": "electron"}, "method": {"name": "r²SCAN+rVV10 supercell at one k-point, searched from several distortions in PBEsol, with the carrier's self-interaction avoided by taking its energy from an orbital of the distorted, neutral cell and its forces from a run with a twentieth of it", "program": "VASP 6.6.1, with our DFT code for the permittivities", "known_error": "In 34 cases in oxides and halides, of which only three were free holes, it agreed with measurement on whether a carrier traps itself."}, "notes": ["A starting distortion around a single atom was calculated for C, and for no other element.", "Only a few of the crystal's bonds and sites were distorted, so a trap elsewhere isn't ruled out.", "The remaining notes are on the crystal's structure and ground state.", "The gap in r²SCAN+rVV10 is typically 20 to 30% too narrow, by our tests."], "structure": {"cell": {"a": 14.846, "b": 6.316, "c": 6.712, "beta": 102.76}, "sites": [["Cd", "2e", 0, 0.1551, 0.25], ["H", "4g", 0.0382, 0.3981, 0.8491], ["H", "4g", 0.1816, 0.4571, 0.1354], ["H", "4g", 0.3149, 0.1041, 0.4844], ["H", "4g", 0.3344, 0.3708, 0.7495], ["H", "4g", 0.4662, 0.0673, 0.0954], ["C", "2f", 0.5, 0.475, 0.25], ["C", "4g", 0.1487, 0.0574, 0.9842], ["C", "4g", 0.239, 0.1649, 0.0539], ["C", "4g", 0.2442, 0.3725, 0.1276], ["C", "4g", 0.3196, 0.0559, 0.0435], ["C", "4g", 0.3294, 0.4683, 0.1925], ["C", "4g", 0.4047, 0.1526, 0.1081], ["C", "4g", 0.4108, 0.3589, 0.1856], ["O", "2e", 0, 0.5066, 0.25], ["O", "2f", 0.5, 0.6692, 0.25], ["O", "4g", 0.0735, 0.1624, 0.9694], ["O", "4g", 0.147, 0.1349, 0.435]], "relaxed_in": "r²SCAN+rVV10", "starting_structure": "a measured one from the Crystallography Open Database"}, "values": {"trapping_energy_eV": 0.0}, "ground_state": {"method": "r²SCAN+rVV10", "program": "our DFT code", "energy_above_hull_meV_per_atom": 177, "magnetic_order": "none"}, "notes_on_the_results": {"notes": ["The supercell has 128 atoms, and its images lie 9.2 Å apart. In that cell, at one mean-value k-point, away from Γ, VASP relaxed three starting distortions with PBEsol, in which none bound the electron, and then the likeliest of them with r²SCAN+rVV10. In r²SCAN+rVV10, at that k-point, the undistorted cell's lowest empty orbital is 59% on C and 39% on O, counting only what lies within spheres about the atoms, which would miss much of it if it is s-like.", "No self-trapped electron was found. From the likeliest starting structure it spread too far to count as localised in both functionals, even when the forces that it exerts on the atoms were artificially increased. So the trapping energy is given as 0. A large polaron, wider than the cell, isn't ruled out.", "The remaining notes are on the crystal's structure and ground state.", "Its volume ends 7% smaller and its cell's c ends 6% shorter than in the measured structure from which it began. The calculation leaves out thermal and zero-point expansion."]}, "run_times": {"this_property": ["Our DFT code, r²SCAN single point, 2 runs (64 atoms): 11 s (18 k-points) and 22 s (72 k-points) on 16 vCPUs (AMD EPYC).", "Our DFT code, r²SCAN single point with band energies, 2 runs (64 atoms, 18 k-points): 14 s (bands at 22 k-points) and 28 s (bands at 56 k-points) on 16 vCPUs (AMD EPYC).", "Our DFT code, r²SCAN DFPT Γ-point phonons, permittivity and Born charges with their ground state (64 atoms, 32 k-points, further k-points of its own for the field's response): 5.3 min on 16 vCPUs (Intel Xeon)."]}}